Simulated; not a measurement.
{"property": "how strain changes a point defect's energies", "host": "bcc Mo", "formula": "Mo", "defect": "Y on a site of Mo", "symbol": "Y_Mo", "method": "Plane-wave PAW DFT, in a supercell of 128 sites with 6×6×6 k-points, Methfessel–Paxton smearing of 0.2 eV and the defect's own symmetry, at 0 K and without vibrations, dispersion or spin–orbit coupling. It started on that site and was rattled and relaxed, and no other site was searched. PBEsol relaxed the atoms to 0.005 eV/Å without strain, and to 0.01 at each strain of the series. r²SCAN and RPBE each moved the atoms again, without strain. Each method has its own lattice and elastic constants, and its cutoff's middle is 390 eV in PBEsol, 450 eV in r²SCAN and 390 eV in RPBE. Each relaxed cell was searched for lower electronic states of that symmetry. A strained one starts from the unstrained structure and magnetic order, so another form may come lower under strain. Dipoles come from the stress less the perfect supercell's, averaged over the defect's own symmetry.", "known_error": "On about 4×4×4 k-points the main method (PBEsol, or RPBE in Fe, Co and Ni) missed 63 measured volumes of solutes and vacancies in elemental metals by just over 25% of their mean size on average, with every clear sign right, which narrowly fails a mark that was set beforehand. It was worst in iron and for both vacancies that were checked, whose contractions came out about twice the measured ones. No compound was checked. The series' departures from straight lines depend on the k-mesh, and are unsure.", "definitions": "Strain and stress are positive in tension. The conventional cell's a lies along x and its b in the plane of x and y, and tensors are listed as xx, yy, zz, yz, xz and xy. The elastic dipole is minus the formation energy's slope in the strain, with the atoms' chemical potentials fixed. The relaxation volume is that energy's slope in the pressure, where 1 Å³ is 6.24 meV/GPa. It's the crystal's change of volume at a fixed number of sites. An atom's listed neighbours are only its nearest, and may leave out bonds that are over about a tenth longer. Under biaxial strain the crystal is a film on the named plane with a free face, and under uniaxial stress a bar along the named direction with free sides, both by linear elasticity.", "notes": [], "host_crystal": {"space_group": "Im-3m", "a_b_c_Å": {"PBEsol": [3.13, 3.13, 3.13], "r²SCAN": [3.151, 3.151, 3.151], "RPBE": [3.175, 3.175, 3.175]}, "volume_per_atom_Å3": {"PBEsol": 15.33, "r²SCAN": 15.64, "RPBE": 16.0}, "bulk_modulus_GPa": {"PBEsol": 280, "r²SCAN": 272, "RPBE": 249}, "elastic_constants_in_PBEsol_GPa": {"C11": 498, "C12": 171, "C44": 106}}, "structure_in_PBEsol": {"point_group_within_0.04_Å": "m-3m", "in_words": "One Y has 8 Mo at 2.79 Å, and lies on a site of Mo, which in the perfect crystal has 8 neighbours at a mean 2.71 Å.", "nearest_atoms_Å": ["Y 0.00 0.00 0.00", "Mo 1.61 1.61 -1.61", "Mo -1.61 -1.61 1.61", "Mo -1.61 -1.61 -1.61", "Mo -1.61 1.61 -1.61", "Mo 1.61 1.61 1.61", "Mo 1.61 -1.61 -1.61", "Mo 1.61 -1.61 1.61", "Mo -1.61 1.61 1.61"]}, "Bader_charges_and_volumes_in_PBEsol": "Y +1.05 e and 13.0 Å³", "elastic_dipole_eV": {"PBEsol": [12.1, 12.1, 12.1, 0.0, 0.0, 0.0], "r²SCAN": [13.0, 13.0, 13.0, 0.0, 0.0, 0.0], "RPBE": [12.7, 12.7, 12.7, 0.0, 0.0, 0.0]}, "relaxation_volume_Å3": {"PBEsol": 6.9, "r²SCAN": 7.7, "RPBE": 8.1}, "slopes_of_the_formation_energy": {"meV_per_%_of_biaxial_strain": {"(1 1 0)": {"PBEsol": -133, "r²SCAN": -145, "RPBE": -141}}, "meV_per_%_of_strain_under_uniaxial_stress": {"[1 0 0]": {"PBEsol": -59, "r²SCAN": -66, "RPBE": -63}}}, "agreement_of_the_methods": "Each of the defect's volumes and slopes has 3 methods. Of the 3 that aren't close to zero, they agree on every sign, and their range is a median 11% of the largest size.", "series_in_PBEsol": {"hydrostatic_pressure": {"volume_change_%": [-1.5, 0.0, 1.5], "pressure_GPa": [4.34, 0.0, -4.06], "defect": {"change_in_formation_energy_meV": [180, 0, -184], "mean_distance_from_Y_to_its_8_nearest_Mo_Å": [2.768, 2.786, 2.805]}}, "biaxial_strain_on_(1 1 0)": {"strain_%": [-2.0, -1.0, 0.0, 1.0, 2.0], "stress_GPa": [-10.17, -4.84, 0.0, 4.36, 8.28], "volume_change_per_unit_strain": 1.09, "defect": {"change_in_formation_energy_meV": [256, 131, 0, -135, -273], "mean_distance_from_Y_to_its_8_nearest_Mo_Å": [2.76, 2.773, 2.786, 2.8, 2.814]}}, "uniaxial_stress_along_[1 0 0]": {"strain_%": [-1.0, 0.0, 1.0], "stress_GPa": [-4.2, 0.0, 4.0], "volume_change_per_unit_strain": 0.49, "defect": {"change_in_formation_energy_meV": [58, 0, -60], "mean_distance_from_Y_to_its_8_nearest_Mo_Å": [2.78, 2.786, 2.792]}}}, "run_times": ["PBEsol relaxation, in the DFT code (128 atoms): 120 s on 32 vCPUs (AMD EPYC).", "PBEsol relaxation and search for lower states of the perfect supercell, in the DFT code (128 atoms): 113 s on 32 vCPUs (AMD EPYC).", "PBEsol relaxation and search for lower states, in the DFT code (128 atoms): 1,015 s on 32 vCPUs (AMD EPYC).", "PBEsol relaxations and searches for lower states under strain of the perfect supercell, in the DFT code, 3 runs (128 atoms): 189 to 1,262 s each on 32 vCPUs (AMD EPYC).", "PBEsol relaxations and searches for lower states under strain, in the DFT code, 3 runs (128 atoms): 1,271 to 3,178 s each on 32 vCPUs (AMD EPYC).", "r²SCAN relaxation and search for lower states of the perfect supercell, in the DFT code (128 atoms): 97 s on 32 vCPUs (AMD EPYC).", "r²SCAN relaxation and search for lower states, in the DFT code (128 atoms): 619 s on 32 vCPUs (AMD EPYC).", "RPBE relaxation and search for lower states of the perfect supercell, in the DFT code (128 atoms): 63 s on 32 vCPUs (AMD EPYC).", "RPBE relaxation and search for lower states, in the DFT code (128 atoms): 443 s on 32 vCPUs (AMD EPYC)."]}